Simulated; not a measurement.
{"formula": "Rb5SiO4(OH)", "space_group": "C2/m", "property": "refractive index and optical absorption", "method": {"name": "r²SCAN by independent particles, moved to HSE06's gap, without excitons, local fields, phonons or spin–orbit coupling", "program": "dft", "known_error": "In our tests on 54 crystals with direct gaps over 1.2 eV, it missed the refractive index measured below the gap by 3% on average, while Abbe numbers were about a quarter too high, and absorption near the edge was often only half the measured."}, "notes": ["The remaining notes are on the crystal's structure and ground state.", "The gap in r²SCAN is typically 20 to 30% too narrow, by our tests."], "structure": {"cell": {"a": 7.381, "b": 10.773, "c": 11.957, "beta": 106.26}, "sites": [["Rb", "4g", 0, 0.1924, 0], ["Rb", "4i", 0.2311, 0, 0.4694], ["Rb", "4i", 0.2874, 0, 0.8969], ["Rb", "8j", 0.1526, 0.2598, 0.3017], ["H", "4h", 0, 0.2879, 0.5], ["Si", "4i", 0.3294, 0, 0.1957], ["O", "4h", 0, 0.1985, 0.5], ["O", "4i", 0.1084, 0, 0.2019], ["O", "4i", 0.4783, 0, 0.3276], ["O", "8j", 0.1303, 0.3753, 0.875]], "relaxed_in": "r²SCAN", "starting_structure": "a calculated one from the Materials Project"}, "values": {"refractive_index_at_long_wavelengths": 1.61, "electronic_permittivity": 2.59, "refractive_index_at_589_nm": 1.63, "birefringence_at_long_wavelengths": 0.007, "birefringence_at_589_nm": 0.009, "abbe_number": 48, "onset_of_direct_absorption_at_1_per_μm_eV": 5.24, "onset_above_band_gap_eV": 0.95, "onset_of_direct_absorption_at_10_per_μm_eV": 6.23, "direct_absorption_at_589_nm_per_μm": 0, "efficiency_of_an_ideal_solar_cell_0.5_μm_thick_by_direct_absorption_percent": 0.0}, "ground_state": {"method": "r²SCAN", "program": "dft", "energy_above_hull_meV_per_atom": 0, "magnetic_order": "none"}, "notes_on_the_results": {"notes": ["Every transition is moved up by 0.94 eV, which makes the least direct gap 4.35 eV, as in HSE06. The band gap in HSE06 is 4.29 eV, and without phonons nothing is absorbed between the two.", "The transition across r²SCAN's least direct gap, at Γ, is forbidden or nearly so: its Kane energy 2|p|²/m is under 0.01 eV. The first transition at that point whose mean Kane energy is 1 eV or more lies 0.90 eV higher.", "Direct absorption that is under 1 per μm, but can still matter in a thick piece, begins at the least direct gap of 4.35 eV.", "Some polarisation reaches 1 per μm at 5.21 eV, and at 5.30 eV all of them do, a spread of 0.09 eV. The first polarisation lies along b and the last nearly perpendicular to the bc plane, 90° apart.", "Up to 11 eV, the mean ε₂, smoothed, has peaks of 1.1 at 6.6 eV and 2.0 at 9.2 eV.", "The onsets share the error of HSE06's gap. In our tests on crystals other than halides to which it gave 4 to 6 eV, HSE06 missed 14 measured band gaps by 0.4 eV on average, nearly always too narrow, and 28 edges of absorption by as much, either way."]}, "run_times": {"this_property": ["HSE06 single point with band energies (24 atoms, 12 k-points, bands at 5 k-points): 24 s on 16 vCPUs (AMD EPYC).", "r²SCAN single point with independent-particle optics (24 atoms, 45 k-points, 89 empty bands): 12 min on 4 vCPUs (AMD EPYC).", "r²SCAN single point with independent-particle optics (24 atoms, 45 k-points, 1 k-point for the optics, 43 empty bands): 14 s on 16 vCPUs (AMD EPYC).", "Together these used 56 vCPU-minutes."]}}